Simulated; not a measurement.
{"formula": "Y2Ru5InSi2", "space_group": "P4/mbm", "property": "relaxed structure and formation energy", "method": {"name": "r²SCAN", "program": "dft", "known_error": "On alloys and other crystals with few anions or none in our tests, it missed measured formation enthalpies by 0.05 eV per atom and volumes by 1.5% on average. Its competing phases and elements may have used any of our builds. Put on one zero, their energies agreed within 0.13 meV per atom in nine of ten, but about one magnetic run in fifty ended in another state."}, "notes": ["A learned potential took the relaxation's first steps, and DFT finished it. No distortion of lower symmetry was looked for, except any that an order of spins or orbitals brings, so the crystal may be unstable against one.", "The hull is built from a list of measured and predicted phases of these elements, in the same method. Most of those were relaxed by a learned potential and then loosely by DFT, which in a few left the potential's cell as it was.", "In our tests the cohesive energies of 22 transition metals missed by 0.4 eV per atom on average, and a compound carries its elements' errors in proportion.", "The states at the Fermi level are averaged over about 0.1 eV.", "A label such as Ru1 counts that element's sites, in the structure's order.", "Our list of phases has no other structure of this formula, so none was compared."], "values": {"formation_energy_eV_per_atom": -0.624, "energy_above_hull_meV_per_atom": 2, "cohesive_energy_eV_per_atom": 5.77, "band_gap_eV": 0.0, "states_at_fermi_level_per_eV_per_atom": 0.54, "unenhanced_sommerfeld_coefficient_mJ_per_K2_per_mol_of_atoms": 1.26, "density_g_per_cm3": 8.61, "volume_Å3_per_atom": 16.47, "magnetic_order": "none", "dimensions_of_bonding": 3, "is_polar": false, "nearest_neighbours_Å": {"Ru–Si": 2.36, "Ru–In": 2.8, "Y–Si": 2.85}, "neighbours": {"Y": "3 Si (1 at 2.85 and 2 at 3.04 Å), 10 Ru (2 at 2.96, 4 at 3.08 and 4 at 3.14 Å) and 2 Y at 3.27 Å", "Ru1": "4 Si at 2.41 Å, 4 Ru at 2.94 Å and 4 Y at 2.96 Å", "Ru2": "2 Si at 2.36 Å (88° apart), 2 In at 2.80 Å, 6 Ru at 2.94 to 3.27 Å and 4 Y (2 at 3.08 and 2 at 3.14 Å)", "In": "8 Ru at 2.80 Å [cube]", "Si": "6 Ru (4 at 2.36 and 2 at 2.41 Å) and 3 Y (1 at 2.85 and 2 at 3.04 Å)"}, "shortest_distances_of_other_pairs_Å": {"In–In": 3.27, "Si–Si": 3.27, "Y–In": 3.71, "In–Si": 3.97}, "lowest_mixture_of_other_formulas": [{"formula": "YRu2Si2", "space_group": "I4/mmm", "share_of_atoms": 0.5, "formation_energy_eV_per_atom": -0.97, "structure_is_from": "the Materials Project"}, {"formula": "Ru", "share_of_atoms": 0.2}, {"formula": "Y3RuIn5", "space_group": "P-62m", "share_of_atoms": 0.18, "formation_energy_eV_per_atom": -0.573, "structure_is_by_analogy": true}, {"formula": "YRu2", "space_group": "P6_3/mmc", "share_of_atoms": 0.12, "formation_energy_eV_per_atom": -0.314, "structure_is_from": "the Materials Project"}], "energy_above_that_mixture_meV_per_atom": 2}, "structure": {"cell": {"a": 10.043, "c": 3.266}, "sites": [["Y", "4g", 0.1741, 0.6741, 0], ["Ru", "2c", 0, 0.5, 0.5], ["Ru", "8j", 0.0692, 0.215, 0.5], ["In", "2a", 0, 0, 0], ["Si", "4g", 0.3749, 0.8749, 0]], "relaxed_in": "r²SCAN", "before_relaxation": {"source": "a calculated one from the Alexandria database", "space_group": "P4/mbm", "cell": {"a": 10.096, "c": 3.295}, "sites": [["Y", "4g", 0.1741, 0.6741, 0], ["Ru", "2c", 0, 0.5, 0.5], ["Ru", "8j", 0.0687, 0.2149, 0.5], ["In", "2a", 0, 0, 0], ["Si", "4g", 0.3747, 0.8747, 0]]}}, "notes_on_the_results": {"notes": ["The formation energy is relative to hcp Y (ferromagnetic in r²SCAN, unlike the real metal; the moments lower that metal by about 40 meV per Y atom), hcp Ru, tetragonal In and diamond Si.", "No lower state came from starting with parallel or opposed spins."]}, "run_times": {"relaxation_and_ground_state": ["The learned potential PET-MAD, first guess at the structure, which DFT may not use (20 atoms): 10 s on 4 vCPUs (Intel Xeon).", "r²SCAN single point, 2 runs (20 atoms): 16 s (108 k-points, light settings) and 24 s (32 k-points, spin-polarised) on 4 vCPUs.", "r²SCAN single point, 9 runs: from 9 s (20 atoms, 108 k-points, spin-polarised, light settings) to 25 s (40 atoms, 54 k-points, spin-polarised, light settings) on 16 vCPUs, summing to 2.2 min.", "r²SCAN relaxation, 2 runs (20 atoms, 5 steps): 15 s (112 k-points) and 20 s (288 k-points) on 16 vCPUs (AMD EPYC).", "r²SCAN single point with band energies (20 atoms, 144 k-points, bands at 84 k-points): 18 s on 16 vCPUs (AMD EPYC).", "Together these used 53 vCPU-minutes."]}}